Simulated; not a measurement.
{"formula": "Sc2Ru", "space_group": "I4/mmm", "property": "plasma frequency and Fermi velocity", "method": {"name": "r²SCAN", "program": "The DFT code and BoltzTraP2 26.3.1", "known_error": "In our tests on 28 metals, its plasma frequencies missed the measured ones by 13% in the median and were mostly too high, most of all in the magnets Fe and FeSn, at 1.7 and 2.6 times the measured."}, "notes": ["BoltzTraP2 interpolated the bands from 1885 irreducible k-points. The sums over the Fermi surface are at 300 K, without spin–orbit coupling. The plasma frequency is Drude's, unscreened. All electrons are taken to have one mean free path λ, which isn't calculated. Correlations that make electrons heavier are left out."], "caution": "Some of these results are doubtful; see the notes after them.", "structure": {"cell": {"a": 3.236, "c": 11.366}, "sites": [["Sc", "4e", 0, 0, 0.367], ["Ru", "2a", 0, 0, 0]], "relaxed_in": "r²SCAN", "starting_structure": "a calculated one, made by putting other elements into a structure from the Materials Project or the Crystallography Open Database and relaxing it with the learned potential PET-OMat"}, "values": {"plasma_frequency_eV": 1.24, "rms_fermi_velocity_1e5_m_per_s": 3.27, "resistivity_times_mean_free_path_1e-16_ohm_m2": 114, "lowest_plasma_frequency_eV": 0.82, "highest_plasma_frequency_eV": 1.81, "resistivity_times_mean_free_path_along_best_axis_1e-16_ohm_m2": 55.6, "resistivity_times_mean_free_path_along_worst_axis_1e-16_ohm_m2": 243}, "ground_state": {"method": "r²SCAN", "program": "dft", "energy_above_hull_meV_per_atom": 0, "magnetic_order": "none"}, "notes_on_the_results": {"notes": ["The plasma frequency is 0.82 eV in the ab plane and 1.81 along c, with a root mean square of 1.24. On their own k-mesh, these sums have 0.11 states per eV and atom at the Fermi level.", "The resistivity times λ is 243 × 10⁻¹⁶ Ω m² in the ab plane and 55.6 along c, with a harmonic mean of 114.", "In this method it has few carriers, whose number rests on a slight overlap of the bands, so these figures are only rough.", "The remaining notes are on the crystal's structure and ground state.", "The ground state's bands, in r²SCAN, touch or overlap only slightly, and that functional can close a real gap."]}, "run_times": {"this_property": ["r²SCAN single point with band energies, 6 runs (3 atoms, 800 k-points): from 8 s (bands at 117 k-points) to 22 s (bands at 741 k-points) on 4 vCPUs (AMD EPYC), summing to 82 s.", "r²SCAN single point with band energies (3 atoms, 800 k-points, bands at 1,885 k-points): 11 s on 16 vCPUs (AMD EPYC).", "BoltzTraP2, band interpolation and Boltzmann transport, 4 runs (3 atoms, 3 bands): from 5 s (117 irreducible k-points) to 31 s (1,885 irreducible k-points) on 4 vCPUs (AMD EPYC), summing to 51 s.", "Together these used 12 vCPU-minutes."]}}